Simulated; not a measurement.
{"formula": "Ni2CoV3(PO4)6", "space_group": "P1", "property": "band gap and magnetic moments under pressure", "method": {"name": "r²SCAN+U (U = 2.4 eV on Ni, 2.3 eV on Co and 1 eV on V), from cells of slightly less and more volume with the shape and atoms relaxed, at 0 K", "program": "dft", "known_error": "In our tests of r²SCAN on nine mostly stiff crystals without moments, the gap's dE/d ln V was on average 1.0 eV from the measured one and its dE/dP 7 meV per GPa, though a soft crystal's error per GPa can be many times that, and those tests say nothing of a magnet's slopes."}, "notes": ["The remaining notes are on the crystal's structure and ground state.", "In our tests on oxides, the gap in r²SCAN with a U missed measured ones by 0.5 eV on average, and was about as often too wide as too narrow.", "r²SCAN+U can choose the wrong magnetic order, or give one to a crystal that really has none.", "With a U, an order of the d orbitals can distort a crystal far more than it really does."], "caution": "Some of these results are doubtful; see the notes after them.", "structure": {"cell": {"a": 8.324, "b": 8.331, "c": 8.331, "alpha": 61.52, "beta": 61.56, "gamma": 61.49}, "sites": [["Ni", "1a", 0, 0, 0], ["Ni", "1a", 0.4988, 0.4998, 0.5005], ["Co", "1a", 0.858, 0.8622, 0.8628], ["V", "1a", 0.1429, 0.1434, 0.1429], ["V", "1a", 0.3565, 0.3569, 0.3582], ["V", "1a", 0.6447, 0.6456, 0.6447], ["P", "1a", 0.0467, 0.4572, 0.7543], ["P", "1a", 0.2531, 0.9576, 0.5434], ["P", "1a", 0.4565, 0.7532, 0.0481], ["P", "1a", 0.5424, 0.2553, 0.9577], ["P", "1a", 0.7541, 0.0462, 0.4562], ["P", "1a", 0.9562, 0.5428, 0.2551], ["O", "1a", 0.0206, 0.6112, 0.8143], ["O", "1a", 0.0571, 0.2568, 0.9154], ["O", "1a", 0.0968, 0.96, 0.736], ["O", "1a", 0.1105, 0.4829, 0.3416], ["O", "1a", 0.186, 0.9985, 0.3804], ["O", "1a", 0.2464, 0.4276, 0.5919], ["O", "1a", 0.2566, 0.9149, 0.0572], ["O", "1a", 0.3404, 0.1112, 0.4836], ["O", "1a", 0.3808, 0.1869, 0.9975], ["O", "1a", 0.4133, 0.7575, 0.5577], ["O", "1a", 0.4274, 0.5907, 0.2474], ["O", "1a", 0.4822, 0.3414, 0.1121], ["O", "1a", 0.5001, 0.6891, 0.8809], ["O", "1a", 0.556, 0.4157, 0.7579], ["O", "1a", 0.591, 0.2454, 0.4291], ["O", "1a", 0.6096, 0.8137, 0.024], ["O", "1a", 0.6888, 0.8798, 0.4986], ["O", "1a", 0.7362, 0.1, 0.9586], ["O", "1a", 0.7564, 0.5563, 0.4157], ["O", "1a", 0.8159, 0.0178, 0.6101], ["O", "1a", 0.8802, 0.4995, 0.6895], ["O", "1a", 0.9148, 0.0567, 0.2562], ["O", "1a", 0.9566, 0.7368, 0.1002], ["O", "1a", 0.9967, 0.3813, 0.1865]], "relaxed_in": "r²SCAN+U (U = 2.4 eV on Ni, 2.3 eV on Co and 1 eV on V)", "starting_structure": "a calculated one from the Materials Project"}, "values": {"gap_slope_with_pressure_meV_per_GPa": 0.4, "gap_slope_with_log_volume_eV": -0.06, "least_direct_gap_slope_with_log_volume_eV": null, "log_moment_slope_with_log_volume": 0.15, "hydrostatic_bulk_modulus_GPa": 144}, "ground_state": {"method": "r²SCAN+U", "program": "dft", "energy_above_hull_meV_per_atom": 37, "band_gap_eV": 0.58, "magnetic_order": "ferrimagnetic", "kind_of_order_is_decided_in_this_method": false}, "notes_on_the_results": {"notes": ["With 2% less and more volume (steps of 0.02 in ln V), and the shape and atoms relaxed, in the same magnetic order, the pressure changes by +3.00 and −2.77 GPa, which is a bulk modulus of 144 GPa. Each 1% of volume changes a by 0.38%, b by 0.38% and c by 0.38%, and the angles too.", "The r²SCAN+U gap changes by +1 meV when squeezed and by −1 meV when stretched, so dE/d ln V is −0.06 eV and dE/dP is 0.4 meV per GPa.", "The least direct gap changes by +15 meV when squeezed and by −2 meV when stretched. Those make no single slope. The squeezed side alone gives a dE/d ln V of −0.75 eV and the stretched side −0.09, and neither counts as a result.", "The integral of the spin density's size, which is 0.29 μB per atom, changes by −0.29% when squeezed and by +0.30% when stretched, so d ln m/d ln V is 0.15. The net moment doesn't change.", "A slope of under 1 eV in the volume is within the method's error, so even its sign is unsure.", "The remaining notes are on the crystal's structure and ground state.", "The crystal's structure is within 0.1 Å of space group R3.", "The crystal's relaxation began in space group R3 with 36 atoms in the primitive cell, and didn't keep that symmetry.", "The magnetic order is undecided, since the lowest states are too close to rank with confidence."]}, "run_times": {"this_property": ["r²SCAN+U relaxation in a fixed cell, 9 runs (36 atoms, 5×5×5 k-mesh, spin-polarised): from 2.6 min (1 step) to 15 min (8 steps) on 16 vCPUs (AMD EPYC), summing to 89 min.", "r²SCAN+U single point with band energies, 3 runs (36 atoms, 5×5×5 k-mesh, bands at 52 k-points, spin-polarised): 2.3 to 3.1 min each on 16 vCPUs (AMD EPYC), summing to 8.0 min.", "Together these used 26 vCPU-hours."]}}